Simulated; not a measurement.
{"formula": "NiNp3O10", "space_group": "P-1", "property": "Bader charges", "method": {"name": "r²SCAN+U (U = 2.4 eV on Ni and 1 eV on Np), with Bader's analysis of the density", "program": "our DFT code", "known_error": "In our tests on over 100 crystals, our DFT code's and VASP's mean charges of an element differed by 0.01 e in the median, and by about 0.3 e at most, in perchlorates, where our DFT code's match a calculation with all the electrons."}, "notes": ["Sites are numbered by element in the order of the structure's list, and are given only where an element's atoms differ by 0.05 e or more.", "A Bader charge is not an oxidation state: in a salt it's usually smaller, and in an alloy it also counts how the atoms share the space.", "Our own script averages the atoms' charges, and gives any maximum of the density on a bond between two like atoms of a non-metal or metalloid to those atoms.", "The values leave out spin–orbit coupling.", "The remaining notes are on the crystal's structure and ground state.", "The ground state's moments on neptunium are the spins alone, without the orbital moments that spin–orbit coupling brings. The real moments on neptunium, and their order, may be quite different, or they may vanish.", "In our tests on oxides, the gap in r²SCAN with a U missed measured ones by 0.5 eV on average, and was about as often too wide as too narrow.", "With spin–orbit coupling a gap in r²SCAN+U is usually too narrow, so it needn't be nearer the real one than the gap without.", "r²SCAN+U can choose the wrong magnetic order, or give one to a crystal that really has none."], "values": {"mean_charges_e": {"Ni": 1.45, "Np": 2.89, "O": -1.01}, "charges_of_unlike_sites_e": {"O1": -1.02, "O2": -0.97, "O3": -0.91, "O4": -1.09, "O5": -1.07}, "mean_basin_volumes_Å3": {"Ni": 8.9, "Np": 14.4, "O": 14.6}}, "structure": {"cell": {"a": 5.477, "b": 5.518, "c": 7.52, "alpha": 71.12, "beta": 70.31, "gamma": 73.02}, "sites": [["Ni", "1a", 0, 0, 0], ["Np", "1b", 0, 0, 0.5], ["Np", "2i", 0.4758, 0.5468, 0.2281], ["O", "2i", 0.0804, 0.9215, 0.255], ["O", "2i", 0.2301, 0.3355, 0.3469], ["O", "2i", 0.2854, 0.243, 0.8748], ["O", "2i", 0.3088, 0.6945, 0.9617], ["O", "2i", 0.3211, 0.7174, 0.5283]], "relaxed_in": "r²SCAN+U (U = 2.4 eV on Ni and 1 eV on Np)", "starting_structure": "a guess, made by putting other elements into another crystal's structure, and relaxing or resizing it with learned potentials"}, "ground_state": {"method": "r²SCAN+U", "program": "our DFT code", "energy_above_hull_meV_per_atom": 0, "magnetic_order": "antiferromagnetic"}, "run_times": {"this_property": ["Our DFT code, r²SCAN+U single point with Bader charges (28 atoms, 120 k-points, spin-polarised): 5.4 min on 16 vCPUs (Intel Xeon)."]}}